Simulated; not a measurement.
{"formula": "LaZnFe2O6", "space_group": "Pm", "property": "electric field gradients and quadrupole couplings", "method": {"name": "r²SCAN+U (U = 2.5 eV on Fe)", "program": "dft", "known_error": "In our tests on 74 crystals, none a known magnet or with a U, 83 quadrupole couplings lay typically 10% from the measured ones, but small ones can be far off, and in four salts with nearly degenerate d orbitals Fe's Mössbauer splittings were mostly 1.6 to 3 times too large."}, "notes": ["The gradients are for atoms at rest. Vzz is the tensor's principal value of largest size. A coupling is the size of eQVzz/h, for the isotope's tabulated quadrupole moment Q (Stone, IAEA, INDC(NDS)-0833, 2021). A site's number counts its element's sites in the structure's order.", "The gradients are those of the magnetic state, whose order, uneven filling of the orbitals or slight distortion can give a site a gradient or an asymmetry that the structure's symmetry forbids. Where it makes a site's atoms differ, the largest is given. An NQR line leaves out the hyperfine field of that order, which would split it.", "The remaining notes are on the crystal's structure and ground state.", "In our tests on oxides, the gap in r²SCAN with a U missed measured ones by 0.5 eV on average, and was about as often too wide as too narrow.", "r²SCAN+U can choose the wrong magnetic order, or give one to a crystal that really has none."], "caution": "Some of these results are doubtful; see the notes after them.", "values": {"sites": {"La1": {"Vzz_1e21_V_per_m2": -14.2, "asymmetry": 0.16, "Vzz_axis": "towards a neighbouring O", "isotope": "139La", "quadrupole_coupling_size_MHz": 70.9, "highest_NQR_line_MHz": 15.2}, "La2": {"Vzz_1e21_V_per_m2": -11.2, "asymmetry": 0.55, "Vzz_axis": "at 22° to its shortest bond (to O)", "isotope": "139La", "quadrupole_coupling_size_MHz": 55.9, "highest_NQR_line_MHz": 11.6}, "Zn1": {"Vzz_1e21_V_per_m2": -7.53, "asymmetry": 0.94, "isotope": "67Zn", "quadrupole_coupling_size_MHz": 22.2, "highest_NQR_line_MHz": 5.93}, "Zn2": {"Vzz_1e21_V_per_m2": -7.23, "asymmetry": 0.54, "isotope": "67Zn", "quadrupole_coupling_size_MHz": 21.3, "highest_NQR_line_MHz": 6.08}, "Fe1": {"Vzz_1e21_V_per_m2": -1.45, "asymmetry": 0.21}, "Fe2": {"Vzz_1e21_V_per_m2": -1.48, "asymmetry": 0.37}, "O1": {"Vzz_1e21_V_per_m2": 7.43, "asymmetry": 0.16, "isotope": "17O", "quadrupole_coupling_size_MHz": 4.6, "highest_NQR_line_MHz": 1.37}, "O2": {"Vzz_1e21_V_per_m2": -4.66, "asymmetry": 0.0, "isotope": "17O", "quadrupole_coupling_size_MHz": 2.88, "highest_NQR_line_MHz": 0.865}, "O3": {"Vzz_1e21_V_per_m2": 5.53, "asymmetry": 0.18, "isotope": "17O", "quadrupole_coupling_size_MHz": 3.42, "highest_NQR_line_MHz": 1.02}, "O4": {"Vzz_1e21_V_per_m2": -6.05, "asymmetry": 0.36, "isotope": "17O", "quadrupole_coupling_size_MHz": 3.75, "highest_NQR_line_MHz": 1.1}, "O5": {"Vzz_1e21_V_per_m2": 10.5, "asymmetry": 0.24, "isotope": "17O", "quadrupole_coupling_size_MHz": 6.5, "highest_NQR_line_MHz": 1.93}, "O6": {"Vzz_1e21_V_per_m2": 4.25, "asymmetry": 0.95, "isotope": "17O", "quadrupole_coupling_size_MHz": 2.63, "highest_NQR_line_MHz": 0.702}, "O7": {"Vzz_1e21_V_per_m2": 5.67, "asymmetry": 0.56, "isotope": "17O", "quadrupole_coupling_size_MHz": 3.51, "highest_NQR_line_MHz": 0.999}, "O8": {"Vzz_1e21_V_per_m2": 10.3, "asymmetry": 0.18, "isotope": "17O", "quadrupole_coupling_size_MHz": 6.4, "highest_NQR_line_MHz": 1.91}}}, "structure": {"cell": {"a": 5.275, "b": 7.667, "c": 5.566, "beta": 93.4}, "sites": [["La", "1a", 0, 0, 0], ["La", "1b", 0.4925, 0.5, 0.4787], ["Zn", "1a", 0.4994, 0, 0.406], ["Zn", "1b", 0.9833, 0.5, 0.9103], ["Fe", "2c", 0.4912, 0.2558, 0.9989], ["Fe", "2c", 0.9888, 0.2455, 0.5013], ["O", "1a", 0.561, 0, 0.03], ["O", "1a", 0.8569, 0, 0.518], ["O", "1b", 0.0531, 0.5, 0.5311], ["O", "1b", 0.3457, 0.5, 0.0271], ["O", "2c", 0.24, 0.207, 0.7706], ["O", "2c", 0.2679, 0.1949, 0.2913], ["O", "2c", 0.7433, 0.3077, 0.7717], ["O", "2c", 0.7512, 0.2998, 0.2339]], "relaxed_in": "r²SCAN+U (U = 2.5 eV on Fe)", "starting_structure": "a calculated one from the Alexandria database"}, "ground_state": {"method": "r²SCAN+U", "program": "dft", "energy_above_hull_meV_per_atom": 122, "magnetic_order": "antiferromagnetic"}, "notes_on_the_results": {"notes": ["Where the asymmetry is near 1, Vzz's sign and axis say little.", "The remaining notes are on the crystal's structure and ground state.", "The crystal's relaxation began in space group Pmn2_1 with 20 atoms in the primitive cell, and didn't keep that symmetry.", "Against the structure on which the magnetic orders were first compared, the lowest one's relaxation strains the crystal by up to 3.1% and shifts atoms by up to 0.52 Å.", "The electrons with a U may settle in several states, and this is the lowest that a search found in this cell."]}, "run_times": {"this_property": ["r²SCAN+U single point with electric field gradients (40 atoms, 90 k-points, spin-polarised): 99 s on 16 vCPUs (Intel Xeon)."]}}